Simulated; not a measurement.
{"formula": "BaSr2ZnO4", "space_group": "Cmcm", "property": "effective masses", "method": {"name": "r²SCAN without spin–orbit coupling or phonons, as the bare bands' conductivity masses, averaged over each edge's carriers at 300 K", "program": "The DFT code and BoltzTraP2 26.3.1", "known_error": "We have no test on bands as narrow as its holes', whose masses depend strongly on the functional, and whose real carriers often hop as small polarons, while in our tests the electrons' masses of 12 semiconductors were 8% off HSE06's."}, "notes": ["A carrier's mass is the harmonic mean over directions.", "The distance to the next band is the least at one k-point, among the states within 0.1 eV of the edge.", "Coordinates of k are in the reciprocal axes of the conventional cell.", "The remaining notes are on the crystal's structure and ground state.", "The gap in r²SCAN is typically 20 to 30% too narrow, by our tests."], "values": {"electron_mass_mₑ": 0.47, "electron_masses_by_direction_mₑ": {"along a": 0.38, "along c": 0.43, "along b": 0.67}, "electron_density_of_states_mass_mₑ": 0.46, "effective_density_of_conduction_states_at_300_K_per_cm3": 7.9e+18, "conduction_bottom_at": "Γ", "distance_to_the_next_conduction_band_eV": 0.64, "hole_mass_mₑ": 5.8, "hole_masses_by_direction_mₑ": {"along a": 3.3, "along b": 9.0, "along c": 9.9}, "hole_density_of_states_mass_mₑ": 9.7, "effective_density_of_valence_states_at_300_K_per_cm3": 7.6e+20, "valence_top_at": "zone-boundary point k = (0.5, 0.5, 0)", "distance_to_the_next_valence_band_eV": 0.0}, "structure": {"cell": {"a": 3.58, "b": 12.109, "c": 12.345}, "sites": [["Ba", "4c", 0, 0.1059, 0.25], ["Sr", "8f", 0, 0.369, 0.0459], ["Zn", "4c", 0, 0.8335, 0.25], ["O", "4a", 0, 0, 0], ["O", "4c", 0, 0.4218, 0.25], ["O", "8f", 0, 0.2658, 0.6264]], "relaxed_in": "r²SCAN", "starting_structure": "a calculated one from the Alexandria database"}, "ground_state": {"method": "r²SCAN", "program": "dft", "energy_above_hull_meV_per_atom": 23, "magnetic_order": "none"}, "run_times": {"this_property": ["r²SCAN single point with band energies, 5 runs (16 atoms, 48 k-points): from 11 s (bands at 50 k-points) to 22 s (bands at 320 k-points) on 16 vCPUs (AMD EPYC), summing to 86 s.", "r²SCAN single point with band energies (16 atoms, 48 k-points, bands at 35 k-points): 22 s on 4 vCPUs (AMD EPYC).", "BoltzTraP2, band interpolation and Boltzmann transport (16 atoms, 10 bands, 567 irreducible k-points): 35 s on 4 vCPUs (AMD EPYC).", "Together these used 27 vCPU-minutes."]}}